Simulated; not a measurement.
{"formula": "Y4GaTe2S", "space_group": "P2/m", "property": "optical response and colour of a metal", "method": {"name": "r²SCAN+rVV10", "program": "dft", "known_error": "In our tests on 21 metals, its reflectance near 633 nm missed the measured one by 4 percentage points in the median, but by 19 to 28 in copper, TiN and AuAl₂, and in an earlier test by 38 in VN."}, "notes": ["The spectrum is that of independent particles, without local fields or spin–orbit coupling. The free electrons' damping isn't calculated, but taken as 0.1 eV. The transitions between bands are smeared by 0.1 eV, and their lifetimes, which would smooth peaks and dips, are left out.", "A reflectance is a flat surface's at normal incidence, and the colour is that of its mirror reflection in daylight. They and ε are means over polarisations. The film is free-standing and has that mean ε, and the sunlight is AM1.5G. The sphere is far smaller than the wavelength, and a value for a range is a mean over photon energy.", "The lowest plasmon is taken as the first energy at which ε₁ rises through zero with an ε₂ under 2, or under 5 if that zero is sharp. The strongest peak of energy loss can lie far higher. Over 8 eV ε₁ often grazes zero, so the plasmon can be many eV wide, and another zero could have counted. Its energy hasn't been tested against measurement."], "values": {"unscreened_plasma_energy_of_free_electrons_eV": 3.22, "least_unscreened_plasma_energy_over_polarisations_eV": 2.65, "polarisation_of_plasmon_and_onset": "in the direction in which the crystal conducts best", "lowest_plasmon_eV": 15.99, "interband_onset_eV": null, "reflectance_percent": {"450 nm": 29, "550 nm": 30, "633 nm": 34, "650 nm": 35}, "permittivity_at_633_nm": {"ε1": 2.5, "ε2": 8.0}, "interband_ε2": {"0.5 eV": 9.5, "0.75 eV": 15, "1 eV": 18, "1.25 eV": 13, "1.5 eV": 12, "2 eV": 7.8, "3 eV": 6.6, "5 eV": 8.4}, "colour_CIELAB": {"L*": 62, "a*": 2, "b*": 3, "C*": 3}, "sunlight_absorbed_by_an_opaque_piece_percent": 60, "daylight_through_a_10_nm_film_percent": 50, "width_of_hyperbolic_range_eV": 0.0, "absorption_of_a_small_sphere_in_water_um2_per_um3": {"400 to 700 nm": 19, "700 to 1350 nm": 10}, "mean_interband_ε2_from_800_to_2500_nm": 14}, "structure": {"cell": {"a": 7.2, "b": 4.14, "c": 7.432, "beta": 108.81}, "sites": [["Y", "2m", 0.2579, 0, 0.7843], ["Y", "2n", 0.2383, 0.5, 0.2216], ["Ga", "1a", 0, 0, 0], ["Te", "1f", 0, 0.5, 0.5], ["Te", "1g", 0.5, 0, 0.5], ["S", "1e", 0.5, 0.5, 0]], "relaxed_in": "r²SCAN+rVV10", "starting_structure": "a calculated one from the Alexandria database"}, "ground_state": {"method": "r²SCAN+rVV10", "program": "dft", "energy_above_hull_meV_per_atom": 24, "magnetic_order": "none"}, "notes_on_the_results": {"notes": ["The free electrons' plasma energy is 3.22 eV (3.5 at 16° from a, 3.5 along b and 2.7 at 35° from c). The plasmon is given for light polarised in the direction in which the crystal conducts best. That polarisation's ε₁ first rises through zero at 0.70 eV, but with an ε₂ of 13 that is too damped to count as a plasmon. The lowest zero that is sharp, or has little loss, is the plasmon at 15.99 eV.", "Up to 8 eV, the mean ε₂ of the transitions between bands has local peaks of 19 at 1.0 eV and 8.6 at 4.8 eV. For light polarised in the direction in which the crystal conducts best, the ε₂ of the transitions between bands is already over 1 at 0.3 eV, the lowest energy that is looked at, so no onset is given. A clear window, in which it stays under 1 just above the plasmon, is looked for only where the plasmon lies under 5 eV.", "At 633 nm, depending on the polarisation, the reflectance runs from 33 to 36%, a contrast of 3 points.", "The absorption of a small sphere of it in water has no strong, clear peak between 0.5 and 5 eV, but rises to 43 μm² per μm³ by 5 eV. The sphere's plasmon needs ε₁ near −3.5 and a small ε₂.", "From 0.54 eV to 1.86 eV, ε₁ is negative for one polarisation and positive for another, and that is the widest of several such stretches. But to count as hyperbolic it has to be larger in size than ε₂ in both, and no such range is 0.05 eV wide. Within that stretch it comes nearest at 0.63 eV, where ε is −6.3 + 12i at 15° from a and 7.0 + 12i at 33° from c."]}, "run_times": {"this_property": ["r²SCAN+rVV10 single point with independent-particle optics (8 atoms, 288 k-points, 144-point k-mesh for the optics, 127 bands, k·p interpolation between the k-points): 31 s on 16 vCPUs (AMD EPYC)."]}}